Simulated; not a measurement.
{"formula": "Cr6AlSi", "space_group": "Pm-3", "property": "magnetic ordering temperature, exchange couplings and magnons", "method": {"name": "r²SCAN linear response, with a classical Monte Carlo", "program": "The DFT code and UppASD 6.0.2"}, "notes": ["The spins are turned slightly, with all the electrons free to relax, and the energy is mapped on E = −Σ J e·e over pairs of unit vectors, so a positive J favours parallel spins.", "The response is on a k-mesh of 896 points, with 92 empty bands and a smearing of 0.1 eV.", "The model leaves out anisotropy, which can hold a collinear order against a small gain.", "The Curie–Weiss temperature is much rougher than an ordering temperature, and can have the wrong sign where couplings compete.", "A coupling's neighbours are the number of such pairs that an atom of its first site has, on average.", "The remaining notes are on the crystal's structure and ground state.", "r²SCAN puts the magnetic metals Cr, Fe and Co too low in energy beside many of their compounds, so one that has been made can seem unstable, most of all where that element is among its competing phases.", "r²SCAN can give a metal moments that are too large, or that the real one lacks, and can choose the wrong order."], "caution": "Some of these results are doubtful; see the notes after them.", "structure": {"cell": {"a": 4.63}, "sites": [["Cr", "6f", 0.2549, 0, 0.5], ["Al", "1a", 0, 0, 0], ["Si", "1b", 0.5, 0.5, 0.5]], "relaxed_in": "r²SCAN", "starting_structure": "a calculated one from the Alexandria database"}, "values": {"neel_temperature_K": null, "mean_field_temperature_K": null, "curie_weiss_temperature_K": -3370, "model_keeps_the_order": false, "magnon_bandwidth_meV": null, "mean_spins_with_what_they_induce_μB": {"Cr": 1.82}, "chief_couplings": [{"pair": "Cr–Cr", "distance_Å": 2.27, "neighbours": 1, "spins": "opposed", "J_meV": -191.2}, {"pair": "Cr–Cr", "distance_Å": 2.36, "neighbours": 1, "spins": "opposed", "J_meV": -171.0}, {"pair": "Cr–Cr", "distance_Å": 2.84, "neighbours": 8, "spins": "half opposed", "J_meV": {"from": -55.3, "to": -35.4}}, {"pair": "Cr–Cr", "distance_Å": 4.31, "neighbours": 8, "spins": "half opposed", "J_meV": -9.5}, {"pair": "Cr–Cr", "distance_Å": 4.36, "neighbours": 8, "spins": "half opposed", "J_meV": {"from": -7.3, "to": -3.2}}, {"pair": "Cr–Cr", "distance_Å": 4.63, "neighbours": 2, "spins": "parallel", "J_meV": 7.8}, {"pair": "Cr–Cr", "distance_Å": 4.63, "neighbours": 2, "spins": "parallel", "J_meV": -4.7}, {"pair": "Cr–Cr", "distance_Å": 4.63, "neighbours": 2, "spins": "parallel", "J_meV": 0.7}]}, "ground_state": {"method": "r²SCAN", "program": "dft", "energy_above_hull_meV_per_atom": 101, "magnetic_order": "antiferromagnetic"}, "notes_on_the_results": {"notes": ["With all its spins parallel, the crystal lies 41 meV per spin above this order in r²SCAN, which is far less than in the model. So its spins don't follow the model, and none of these values can be relied on.", "In this calculation it is a metal.", "All of one atom's couplings add up to: Cr +439 meV. In such a sum each counts as positive where it favours this order. The model fades them out between 7 and 14 Å, and each sum is of the faded ones, though the chief couplings are given whole. Pairs that the crystal's symmetry relates have different couplings in this order, which no Heisenberg model on a rigid lattice would give. One cause may be that the order strains the cell, so that the pairs' lengths differ from those listed by up to 0.04 Å. The couplings are therefore averaged for all but the magnons, and then add up to: Cr +391 meV. In the model, parallel spins lie 631 meV per spin above this order, with the structure held.", "Cooled in UppASD, the model ends in a spiral or canted state, 8.2 meV per spin below this order. That gain is 4.0% of the cooled state's energy. In that state the Cr–Cr pairs at 2.84 Å that are opposed in this order have a mean cosine of 0.00, and the Cr–Cr pairs at 2.84 Å that are parallel in this order have a mean cosine of 0.00.", "In a classical Monte Carlo (UppASD) the cooled state orders at 457 K, against 1580 K in mean field. Since that state isn't the collinear order that was calculated, neither of its temperatures is given as a value. Couplings from small turns may not hold so far from the calculated order, so they suggest only that turning some spins would lower it.", "The remaining notes are on the crystal's structure and ground state.", "In its magnetic order, a distortion strains the crystal by up to 1.0%, which is averaged out in the structure that is given."]}, "run_times": {"this_property": ["r²SCAN single point (8 atoms, 128 k-points, spin-polarised, light settings): 10 s on 4 vCPUs (AMD EPYC).", "r²SCAN single point with exchange couplings (8 atoms, 896 k-points, spin-polarised): 30 min on 16 vCPUs (AMD EPYC).", "UppASD, classical Heisenberg Monte Carlo temperature scan with the model's ground state and spin waves (6 spins and 2,070 couplings per cell, supercells of some thousands of spins): 41 s on 16 vCPUs (AMD EPYC).", "Together these used 8.3 vCPU-hours."]}}